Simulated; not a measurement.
{"what": "the O 1s and Si 2p XPS lines at a defect", "defect": "interstitial H", "place": "3.0 Å into the amorphous SiO₂ from interface 2, Si(110) under SiO₂", "stack": "SiO₂ on Si(110)", "series": ["XPS lines: interstitial H in a stack of SiO₂ on Si(110), by its depth at interface 2, Si(110) under SiO₂"], "model": "The clean cell has 231 atoms and is 10.9 × 11.5 Å in the plane. It repeats 19 Å of Si and 12 Å of amorphous SiO₂, with no vacuum. In the plane the Si has r²SCAN's lattice constant (a = 5.444 Å). The film is one small, fully bonded network of about 2.3 g/cm³, which stands in for the glass. The channel's atoms with one, two and three bonds to O number 10, 1 and 0 at interface 1, and 10, 0 and 0 at interface 2. The cell is one of 48 networks that were annealed by switching bonds under a model of springs, with six H atoms on chosen sorts of site. The learned potential PET-MAD relaxed the lowest, and r²SCAN chose among eight for a low energy, a clean gap, a small field in the channel and a usual density. The cell was aged until 47 anneals and pushes with PET-MAD proposed nothing that r²SCAN put 0.01 eV lower. r²SCAN then relaxed its atoms and its period. A real interface has many local structures, and this is only one.", "method": "XPS binding energies by ΔSCF in VASP 6.6.1, with plane waves to 420 eV and PAW potentials, in the screened hybrid HSE06, the meta-GGA r²SCAN and the GGA PBEsol, each self-consistent. A binding energy is the total energy with one core electron taken from one atom, less the ground state's, with the atoms held. The valence electrons relax about the hole. The hole is spherical and has no spin, and the other core electrons are frozen, so there are no multiplets, spin–orbit splittings, satellites or widths. The structures were relaxed beforehand in our DFT code's HSE06. The runs have the one k-point (¼, ¼, ¼). The electron leaves the cell, and the hole's periodic images are removed by this study's own solution of Komsa and Pasquarello's model, with the layers' calculated optical permittivities. That leaves a lone hole at its nearest interface, with the thick layer on each side going on for ever, and with any layer of under 8.5 Å between them as it is. No layer has free carriers. The defect has the lowest form that a search found near its site, from starts that were built by rule or proposed by learned potentials. It's named as it was built, and its bonds show what it became. Only a few of the added and near atoms have a hole. Most near ones were picked for a bond to an added atom or for the largest change of their potential in our DFT code, so they aren't typical. Each charge has the spin that a search for lower electronic states found in our DFT code, and keeps it with the hole. Of the charges that stayed at the defect, those given are up to three that HSE06 has lowest as the Fermi level crosses the gap of Si, with the one at its top, and the neutral one of a bare O vacancy. None under −4 was tried, and those over +4 only for some impurities and added protons. The defect's own images are removed by that model too, with static permittivities, and its cell is lined up with the clean stack at the far atoms. The PAW files are H, O and Si_GW. VASP's warning from BRMIX comes once, as a charged cell's run starts from neutral atoms' densities, and is harmless there. Where mixing didn't settle, a run went on by direct minimisation, and any error from FEXCP is that first try's.", "known_errors": "Against measurements, this study's HSE06 values (r²SCAN's at metals) were off on average by 0.32 eV (28.4%) in 55 shifts of atoms at interfaces or defects (with the right sign in 50 of the 51 of 0.3 eV or more), 0.33 eV (12.1%) in 16 shifts between layers (with the right sign in 16 of the 16 of 0.3 eV or more) and 0.42 eV (42% of a typical shift of 1 eV) in 38 lines counted from another element's or from a metal's Fermi level. Our marks are 25% with nine right signs in ten for each of the first two groups, and 0.5 eV for the third. By those, the first misses. Without GeO₂'s values, whose miss led us to change Ge's PAW file, the first group was 0.29 eV (26.6%) off, and the first misses. 49 more measured values have no calculated one. A measured peak's assignment to a bonding is itself often inferred, and some were measured on another shell, as Ga's and Ge's 3d. Of the shifts in the first two groups, O's 12 were 0.50 eV (32.1%) off; Si's 36 were 0.20 eV (10.8%) off. As a test of the frozen core, HSE06's shifts between gas molecules were set against all-electron ΔSCF in PySCF: O 1s was, on average over 15 shifts, 0.02 eV (1%) off; Si 2p was, on average over 5 shifts, 0.26 eV (12%) too large. In r²SCAN, a cell of twice the area moved six shifts in three clean stacks by up to 0.04 eV (4% of a shift of 1 eV), and a 4 × 4 mesh of k-points by up to 0.01. A shift between two layers includes this model's interface dipole. Its error can only be judged from the band offsets, which have the functional's own error too. In our DFT code's HSE06 its barrier for holes from Si into amorphous SiO₂, as a mean over its interfaces, is 0.91 eV (20%) under the median of 4 laboratories' measurements. Over this study's defects the size checks average 0.02, 0.03 and 0.07 eV at charges 0, ±1 and ±2 (about 9, 3 and 6% of the initial-state changes), though far-reaching forms have none. At ±3 and ±4, where few have one, the correction for the defect's images averages 0.4 eV (25%). No higher charge has one, so those are the least sure. ", "conventions": "A shift is positive where the binding energy is higher, and counts from a layer's mean line in the clean stack: O 1s from that of the amorphous SiO₂ and Si 2p from that of the Si. A mean line is that of the layer's regular inner atoms, with their mean initial state and the mean screening of up to three of them. A shift's initial-state part is that of the core's Kohn–Sham level in the ground state, and its final-state part is the rest, which comes from how the hole is screened. Each binding energy is calculated as a difference from the same line in a gas, and put on an absolute scale by the measured O 1s at 539.9 eV in H₂O (as given in Huang, J. Chem. Theory Comput., 20, 7990, 2024) and Si 2p at 107.3 eV in SiH₄ (as given in Ozaki, arXiv:1607.05544, 2016). A shift uses no measured value. The valence edge of Si is its bulk's, at the layer's middle in the clean stack, in each functional's own bands, and a crystal's includes spin–orbit coupling. Its distance from this cell's last filled level is our DFT code's, with r²SCAN's for PBEsol. A measurement from the Fermi level is higher by that level's height over the edge. An IAO charge is an atom's charge in our DFT code's intrinsic atomic orbitals, in HSE06, without the hole. Atoms keep their numbers in the clean stack. A depth counts from the plane that divides two layers, which an interface's own atoms can lie on either side of. Both interfaces are Si(110) under SiO₂. Added atoms follow the last. A change is an atom's binding energy with the defect, less its own in the clean stack. Places in Å count from the defect's centre, with z across the layers. A size check is what a cell of twice the area, relaxed again, would add to a line's initial-state part, going by the potential at that atom in our DFT code's HSE06. The values don't include it.", "mean_lines_of_the_clean_stack": [{"line": "Si 2p", "layer": "Si", "inner_atoms": 72, "of_which_a_hole_counts_in_the_mean": 1, "shift_eV": "the zero", "Si 2p binding energy from the valence edge of Si, eV": {"HSE06": 99.14, "r²SCAN": 99.28, "PBEsol": 99.59}, "standard_deviation_of_their_initial_state_shifts_in_PBEsol_eV": 0.04, "slope_of_the_layer's_initial_state_shifts_along_z_in_PBEsol_eV_per_nm": 0.02, "part of the line that is screening by the other layers, in the continuum model, eV": 0.02}, {"line": "Si 2p", "layer": "amorphous SiO₂", "inner_atoms": 17, "of_which_a_hole_counts_in_the_mean": 3, "shift_eV": {"HSE06": 3.9, "r²SCAN": 4.02, "PBEsol": 3.65}, "Si 2p binding energy from the valence edge of Si, eV": {"HSE06": 103.04, "r²SCAN": 103.3, "PBEsol": 103.24}, "standard_deviation_of_their_initial_state_shifts_in_PBEsol_eV": 0.13, "slope_of_the_layer's_initial_state_shifts_along_z_in_PBEsol_eV_per_nm": 0.04, "part of the line that is screening by the other layers, in the continuum model, eV": -0.26}, {"line": "O 1s", "layer": "amorphous SiO₂", "inner_atoms": 34, "of_which_a_hole_counts_in_the_mean": 3, "shift_eV": "the zero", "O 1s binding energy from the valence edge of Si, eV": {"HSE06": 532.06, "r²SCAN": 532.38, "PBEsol": 532.55}, "standard_deviation_of_their_initial_state_shifts_in_PBEsol_eV": 0.11, "slope_of_the_layer's_initial_state_shifts_along_z_in_PBEsol_eV_per_nm": 0.04, "part of the line that is screening by the other layers, in the continuum model, eV": -0.22}], "the_same_atoms_in_the_clean_stack": [{"atom": "O199", "place": "2.5 Å into the amorphous SiO₂ from interface 2", "bonds_angstrom": {"Si146": 1.618, "Si143": 1.618}, "bond_angles_degrees": [122], "iao_charge": -0.92, "O 1s shift, eV": {"HSE06": -0.42, "r²SCAN": -0.43, "PBEsol": -0.44}, "parts_of_PBEsol's_shift_eV": {"initial_state": -0.19, "final_state": -0.25}}, {"atom": "Si143", "place": "2.2 Å into the amorphous SiO₂ from interface 2", "bonds_angstrom": {"O172": 1.591, "O188": 1.608, "O199": 1.618, "O212": 1.624}, "iao_charge": 1.82, "Si 2p shift, eV": {"HSE06": 3.31, "r²SCAN": 3.43, "PBEsol": 3.06}, "parts_of_PBEsol's_shift_eV": {"initial_state": 1.04, "final_state": 2.02}}], "with_the_defect": [{"charge": "+1", "net_spin_moment_mu_B": 0, "Fermi levels at which our DFT code's HSE06 has it lowest of the charges that stayed at the defect, in eV over the valence edge of Si where that layer comes nearest, in a gap of 1.13 eV": [0.0, 1.13], "place": "3.0 Å into the amorphous SiO₂ from interface 2", "new_bonds_angstrom": {"O199–H232": 1.0}, "atoms_with_a_hole": [{"atom": "O199", "which": "bonded to the added H", "place": "2.6 Å into the amorphous SiO₂ from interface 2", "bonds_angstrom": {"H232": 0.997, "Si143": 1.74, "Si146": 1.741}, "bond_angles_degrees": [120, 120, 120], "iao_charge": -0.76, "O 1s shift, eV": {"HSE06": 3.21, "r²SCAN": 3.15, "PBEsol": 2.93}, "parts_of_PBEsol's_shift_eV": {"initial_state": 3.05, "final_state": -0.12}, "change_eV": {"HSE06": 3.63, "r²SCAN": 3.58, "PBEsol": 3.37}, "parts_of_PBEsol's_change_eV": {"initial_state": 3.25, "final_state": 0.12}, "size_check_eV": -0.01}, {"atom": "Si143", "which": "2.4 Å from the defect's centre", "place": "2.1 Å into the amorphous SiO₂ from interface 2", "bonds_angstrom": {"O172": 1.572, "O188": 1.581, "O212": 1.6, "O199": 1.74}, "iao_charge": 1.83, "Si 2p shift, eV": {"HSE06": 4.84, "r²SCAN": 4.91, "PBEsol": 4.43}, "parts_of_PBEsol's_shift_eV": {"initial_state": 2.47, "final_state": 1.96}, "change_eV": {"HSE06": 1.53, "r²SCAN": 1.48, "PBEsol": 1.37}, "parts_of_PBEsol's_change_eV": {"initial_state": 1.43, "final_state": -0.06}, "size_check_eV": 0.02}], "near_atoms_angstrom": {"H232": [0.0, 0.0, 0.0], "O199": [0.53, 0.75, 0.39], "O168": [-0.89, -1.44, -0.55], "Si146": [2.2, 0.51, 0.81], "Si143": [-0.27, 2.23, 0.85], "O198": [-0.87, -1.59, 2.05], "O172": [-1.68, 2.18, 0.15], "Si153": [-1.73, -2.02, 0.75], "O187": [2.75, -0.36, -0.39], "O225": [1.15, -1.46, -2.15], "Si133": [-0.33, -2.1, -1.96], "O204": [-1.56, 1.34, -2.32], "O184": [2.2, -0.11, 2.27], "O188": [-0.3, 2.18, 2.43], "Si134": [2.57, -1.61, -1.4], "O212": [0.71, 3.36, 0.28], "O192": [2.81, 1.98, 0.83]}, "PBEsol's initial-state changes of the near atoms' lines, with no hole, eV": {"O199 1s": 3.25, "O168 1s": 1.3, "Si146 2p": 1.36, "Si143 2p": 1.43, "O198 1s": 0.59, "O172 1s": 1.02, "Si153 2p": 0.7, "O187 1s": 0.9, "O225 1s": 0.55, "Si133 2p": 0.74, "O204 1s": 0.61, "O184 1s": 0.84, "O188 1s": 0.91, "Si134 2p": 0.58, "O212 1s": 1.08, "O192 1s": 0.97}}], "agreement_of_the_functionals_on_the_changes": {"margin": 0.1, "all methods": {"on_each_atom's_sign": {"agree": 2, "disagree": 0}, "on_each_pair's_order": {"agree": 1, "disagree": 0}}, "r²SCAN against HSE06": {"on_each_atom's_sign": {"agree": 2, "disagree": 0}, "on_each_pair's_order": {"agree": 1, "disagree": 0}, "mean_difference": -0.05, "mean_absolute_difference_as_percent_of_the_mean_size": 1.9, "mean_absolute_difference_in_changes_between_atoms_as_percent_of_their_mean_size": 0.0}, "PBEsol against HSE06": {"on_each_atom's_sign": {"agree": 2, "disagree": 0}, "on_each_pair's_order": {"agree": 1, "disagree": 0}, "mean_difference": -0.21, "mean_absolute_difference_as_percent_of_the_mean_size": 8.1, "mean_absolute_difference_in_changes_between_atoms_as_percent_of_their_mean_size": 4.8}}, "median minutes for one hole on 32 CPUs, with each functional starting from the last one's orbitals": {"PBEsol": 2.9, "r²SCAN": 3.6, "HSE06": 12.0}, "run_times": ["single points of the ground state in VASP, in PBEsol, then r²SCAN, then HSE06, 2 runs (231 to 232 atoms): 1,434 to 2,104 s each on 32 vCPUs (AMD EPYC).", "single points with a core hole in VASP, in PBEsol, then r²SCAN, then HSE06, 11 runs (231 to 232 atoms): 788 to 1,592 s each on 32 vCPUs (AMD EPYC, Intel Xeon)."]}